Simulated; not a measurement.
{"formula": "Ru3Sn7", "space_group": "Im-3m", "property": "orbital make-up of the electronic states", "method": {"name": "r²SCAN, with Löwdin's projections of the states", "program": "our DFT code", "known_error": "In our tests on 61 crystals, our DFT code and VASP agreed within 0.05 eV on a centre and 1 point on a share nine times in ten, but another choice of orbitals often changes a share by 10 to 60% of itself, and typically moves a centre by 0.1 eV, or by 0.3 for an early metal's d and 0.7 for a metal's p."}, "notes": ["Our DFT code projects the states on free atoms' orbitals, made orthogonal by Löwdin's method, and our own script averages over energy, so counts and shares are approximate.", "A shell's centre is the mean energy of the middle 80% of its filled states, over all its element's atoms, and its marks are the means around their 10% and 90% points. Its count includes its share of the bonds, so a formally empty shell has one too.", "Energies are from the Fermi level, and states are counted down to −12 eV, or −17 for Sn 5s and Sn 5p. A shell may have gaps between its marks, so its centre is a mean and needn't be a level. Weight in a distant band can pull a mark far out, and the centre too.", "Densities of states are of both spins, and are converged to about 5%, except beside narrow peaks and in dips. Those at the Fermi level are averaged over about 0.1 eV, so beside a steep edge they take in its tail.", "The rest of the states lies in shells that aren't named, such as most elements' outer s, or in no orbital, as between the atoms. Most metals' empty p shells aren't projected on, so their neighbours' counts and shares take in part of that weight.", "These states are calculated without spin–orbit coupling, which would split Sn 5p."], "structure": {"cell": {"a": 9.397}, "sites": [["Ru", "12e", 0.345, 0, 0], ["Sn", "12d", 0.25, 0, 0.5], ["Sn", "16f", 0.1606, 0.1606, 0.1606]], "relaxed_in": "r²SCAN", "starting_structure": "a measured one from the Crystallography Open Database"}, "values": {"filled_shells": {"Ru 4d": {"electrons_per_atom": 7.6, "centre_eV": -1.94, "lower_mark_eV": -4.5, "upper_mark_eV": -0.6}, "Sn 5s": {"electrons_per_atom": 1.4, "centre_eV": -7.15, "lower_mark_eV": -9.9, "upper_mark_eV": -2.4}, "Sn 5p": {"electrons_per_atom": 2.4, "centre_eV": -3.25, "lower_mark_eV": -8.0, "upper_mark_eV": -0.6}}, "states_at_the_fermi_level_per_eV_per_atom": 0.42, "mean_states_per_eV_per_atom_in_ranges_from_the_fermi_level": {"−1.5 to 0 eV": 0.91, "−0.3 to 0 eV": 0.68, "0 to 0.3 eV": 0.24, "0 to 1.5 eV": 0.21}, "shares_at_the_fermi_level_percent": {"Sn 5p": 53, "Ru 4d": 33, "Sn 5s": 10, "the rest": 4}, "states_at_the_fermi_level_per_eV_per_atom_of_its_element": {"Ru 4d": 0.46, "Sn 5s": 0.061, "Sn 5p": 0.32}}, "ground_state": {"method": "r²SCAN", "program": "our DFT code", "energy_above_hull_meV_per_atom": 0, "magnetic_order": "none"}, "notes_on_the_results": {"notes": ["Within 1.5 eV of the Fermi level the density of states, per eV and atom and averaged over about 0.1 eV, is highest (1.30) at −1.15 eV. It stays above half of that from −1.33 to −0.43 eV. Within 1.5 eV of the Fermi level it is lowest (0.023) at +1.20 eV."]}, "run_times": {"this_property": ["Our DFT code, r²SCAN single point with density of states (20 atoms, 6×6×6 k-mesh, 10×10×10 k-mesh for the density of states): 19 s on 16 vCPUs (AMD EPYC)."]}}